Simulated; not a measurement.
{"formula": "Y2Ni4Ge3Sb", "space_group": "P-4m2", "property": "optical response and colour of a metal", "method": {"name": "r²SCAN", "program": "dft", "known_error": "In our tests on 21 metals, its reflectance near 633 nm missed the measured one by 4 percentage points in the median, but by 19 to 28 in copper, TiN and AuAl₂, and in an earlier test by 38 in VN."}, "notes": ["The spectrum is that of independent particles, without local fields or spin–orbit coupling. The free electrons' damping isn't calculated, but taken as 0.1 eV. The transitions between bands are smeared by 0.1 eV, and their lifetimes, which would smooth peaks and dips, are left out.", "A reflectance is a flat surface's at normal incidence, and the colour is that of its mirror reflection in daylight. They and ε are means over polarisations. The film is free-standing and has that mean ε, and the sunlight is AM1.5G. The sphere is far smaller than the wavelength, and a value for a range is a mean over photon energy.", "The lowest plasmon is taken as the first energy at which ε₁ rises through zero with an ε₂ under 2, or under 5 if that zero is sharp. The strongest peak of energy loss can lie far higher. Over 8 eV ε₁ often grazes zero, so the plasmon can be many eV wide, and another zero could have counted. Its energy hasn't been tested against measurement."], "structure": {"cell": {"a": 4.127, "c": 9.763}, "sites": [["Y", "2g", 0, 0.5, 0.2331], ["Ni", "1a", 0, 0, 0], ["Ni", "1b", 0.5, 0.5, 0], ["Ni", "2g", 0, 0.5, 0.6375], ["Ge", "1c", 0.5, 0.5, 0.5], ["Ge", "2g", 0, 0.5, 0.8765], ["Sb", "1d", 0, 0, 0.5]], "relaxed_in": "r²SCAN", "starting_structure": "a calculated one from the Alexandria database"}, "values": {"unscreened_plasma_energy_of_free_electrons_eV": 4.64, "least_unscreened_plasma_energy_over_polarisations_eV": 4.05, "polarisation_of_plasmon_and_onset": "across c", "lowest_plasmon_eV": 16.01, "interband_onset_eV": null, "reflectance_percent": {"450 nm": 41, "550 nm": 44, "633 nm": 44, "650 nm": 46}, "permittivity_at_633_nm": {"ε1": -0.01, "ε2": 12}, "interband_ε2": {"0.5 eV": 53, "0.75 eV": 32, "1 eV": 24, "1.25 eV": 20, "1.5 eV": 16, "2 eV": 12, "3 eV": 11, "5 eV": 9.4}, "plasmonic_quality_−ε1/ε2_at_633_nm": 0.0, "colour_CIELAB": {"L*": 72, "a*": 0, "b*": 3, "C*": 3}, "sunlight_absorbed_by_an_opaque_piece_percent": 44, "daylight_through_a_10_nm_film_percent": 35, "width_of_hyperbolic_range_eV": 0.0, "absorption_of_a_small_sphere_in_water_um2_per_um3": {"400 to 700 nm": 19, "700 to 1350 nm": 7.4}, "mean_interband_ε2_from_800_to_2500_nm": 27}, "ground_state": {"method": "r²SCAN", "program": "dft", "energy_above_hull_meV_per_atom": 76, "magnetic_order": "none"}, "notes_on_the_results": {"notes": ["The free electrons' plasma energy is 4.64 eV (4.9 across c and 4.1 along c). The plasmon is given for light polarised across c, where the crystal conducts best. That polarisation's ε₁ first rises through zero at 1.98 eV, but with an ε₂ of 14 that is too damped to count as a plasmon. The lowest zero that is sharp, or has little loss, is the plasmon at 16.01 eV.", "For light polarised across c, the ε₂ of the transitions between bands is already over 1 at 0.3 eV, the lowest energy that is looked at, so no onset is given. A clear window, in which it stays under 1 just above the plasmon, is looked for only where the plasmon lies under 5 eV.", "At 633 nm, by axis, ε is −0.17 + 14i across c and 0.30 + 7.7i along c. Depending on the polarisation, it reflects 48% across c and 37% along c, a contrast of 11 points.", "The absorption of a small sphere of it in water has no strong, clear peak between 0.5 and 5 eV, but rises to 53 μm² per μm³ by 5 eV. The sphere's plasmon needs ε₁ near −3.5 and a small ε₂.", "From 2.05 eV to 2.37 eV, ε₁ is negative for one polarisation and positive for another, and that is the widest of several such stretches. But to count as hyperbolic it has to be larger in size than ε₂ in both, and no such range is 0.05 eV wide. Within that stretch it comes nearest at 2.20 eV, where ε is −0.89 + 14i across c and 3.9 + 9.4i along c."]}, "run_times": {"this_property": ["r²SCAN single point with independent-particle optics (10 atoms, 384 k-points, 192-point k-mesh for the optics, 158 bands, k·p interpolation between the k-points): 1.7 min on 4 vCPUs (AMD EPYC)."]}}